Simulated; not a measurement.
{"formula": "K4TlY3O8", "space_group": "R-3m", "property": "spin–orbit splittings at the band edges", "method": {"name": "r²SCAN with spin–orbit coupling", "program": "dft", "known_error": "In our tests on 11 semiconductors with no atom heavier than tellurium, r²SCAN's split-off energies were typically 5% under the measured ones (in Carrier and Wei, arXiv:cond-mat/0403409), while its gaps are usually too narrow, and its spin splittings have had only one test against measurement (Sakano et al., arXiv:1205.3005)."}, "notes": ["The bands, and so the gap, were made self-consistent with spin–orbit coupling, with no atom moved.", "The crystal has an inversion, which with time reversal keeps every level twofold, so no band's spins are split.", "Coordinates of k are in the reciprocal axes of the conventional cell.", "The remaining notes are on the crystal's structure and ground state.", "The gap in r²SCAN is typically 20 to 30% too narrow, by our tests."], "structure": {"cell": {"a": 6.896, "c": 18.605}, "sites": [["K", "3a", 0, 0, 0], ["K", "9e", 0.5, 0, 0], ["Tl", "3b", 0, 0, 0.5], ["Y", "9d", 0.5, 0, 0.5], ["O", "6c", 0, 0, 0.2281], ["O", "18h", 0.1635, 0.8365, 0.1025]], "relaxed_in": "r²SCAN", "starting_structure": "a calculated one from the Alexandria database"}, "values": {"r²SCAN_gap_without_the_coupling_eV": 2.16, "r²SCAN_gap_with_the_coupling_eV": 2.16, "valence_top_at": "zone-boundary point k = (0.5, 0, 0.5)", "conduction_bottom_at": "Γ", "valence_spin_splitting_meV": 0, "valence_spin_splitting_coefficient_α_eV_Å": 0, "conduction_spin_splitting_meV": 0, "conduction_spin_splitting_coefficient_α_eV_Å": 0}, "ground_state": {"method": "r²SCAN", "program": "dft", "energy_above_hull_meV_per_atom": 16, "magnetic_order": "none"}, "notes_on_the_results": {"notes": ["Without the coupling, neither edge is a threefold level that lies clear of the other bands, so no split-off energy is given."]}, "run_times": {"this_property": ["r²SCAN+SOC single point with band energies (16 atoms, 50 k-points, with a search for the band edges over many further k-points): 8 s on 16 vCPUs (AMD EPYC)."]}}